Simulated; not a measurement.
{"formula": "Cs2(UO2)2(SeO4)3", "space_group": "P-42_1m", "property": "refractive index and optical absorption", "method": {"name": "r²SCAN by independent particles, moved to HSE06's gap, without excitons, local fields, phonons or spin–orbit coupling", "program": "dft", "known_error": "In our tests on 54 crystals with direct gaps over 1.2 eV, it missed the refractive index measured below the gap by 3% on average, while Abbe numbers were about a quarter too high, and absorption near the edge was often only half the measured."}, "notes": ["With an empty 5f shell, the real absorption can begin far under HSE06's gap. UO₃'s begins about 1 eV under it (Wei et al., Chem. Sci. 16, 6744, 2025), and uranyl salts absorb from 2.5 eV (Skrodzki et al., Sci. Rep. 8, 11629, 2018), though our HSE06 gives UO₂F₂ a gap of 5.0 eV. If p, d or f levels of uranium form a band edge, spin–orbit coupling mixes them, which can brighten a weak or forbidden transition, though not one that parity forbids. r²SCAN misplaces the f levels of uranium, so the transitions from or to them are unreliable.", "The onsets share the error of HSE06's gap.", "The remaining notes are on the crystal's structure and ground state.", "Where empty 5f levels set the gap, that in r²SCAN can be far narrower than a hybrid functional's, and we haven't tested it against measurement.", "With spin–orbit coupling a gap in r²SCAN is usually too narrow, so it needn't be nearer the real one than the gap without."], "caution": "Some of these results are doubtful; see the notes after them.", "values": {"refractive_index_at_long_wavelengths": 1.72, "electronic_permittivity": 2.96, "refractive_index_at_589_nm": 1.75, "refractive_index_at_589_nm_by_polarisation": {"across c": 1.74, "along c": 1.77}, "birefringence_at_long_wavelengths": 0.032, "birefringence_at_589_nm": 0.03, "abbe_number": 39, "onset_of_direct_absorption_at_1_per_μm_eV": 4.58, "onset_above_band_gap_eV": 0.06, "onset_of_direct_absorption_at_10_per_μm_eV": 4.79, "direct_absorption_at_589_nm_per_μm": 0, "efficiency_of_an_ideal_solar_cell_0.5_μm_thick_by_direct_absorption_percent": 0.0}, "structure": {"cell": {"a": 9.937, "c": 8.285}, "sites": [["Cs", "2a", 0, 0, 0], ["Cs", "2c", 0, 0.5, 0.1566], ["U", "4e", 0.1972, 0.6972, 0.6502], ["Se", "2b", 0, 0, 0.5], ["Se", "4e", 0.3306, 0.8306, 0.2516], ["O", "4e", 0.1155, 0.6155, 0.4883], ["O", "4e", 0.2302, 0.7302, 0.1578], ["O", "4e", 0.2786, 0.7786, 0.8143], ["O", "4e", 0.3183, 0.8183, 0.4497], ["O", "8f", 0.0101, 0.3003, 0.8001], ["O", "8f", 0.0829, 0.1005, 0.3787]], "relaxed_in": "r²SCAN", "starting_structure": "a measured one from the Crystallography Open Database"}, "ground_state": {"method": "r²SCAN", "program": "dft", "energy_above_hull_meV_per_atom": 0, "magnetic_order": "none"}, "notes_on_the_results": {"notes": ["Every transition is moved up by 1.79 eV, which makes the least direct gap 4.54 eV, as in HSE06. That is also its band gap, to within 0.02 eV.", "The transition across r²SCAN's least direct gap, at Z, is forbidden or nearly so: its Kane energy 2|p|²/m is under 0.01 eV. No transition at that point up to 3.0 eV higher has a mean Kane energy of 1 eV.", "The polarisations' onsets lie close together: their spread, from where one reaches 1 per μm to where all do, is 0.02 eV.", "Up to 12 eV, the mean ε₂, smoothed by 0.1 eV, has peaks of 1.3 at 5.0 eV, 1.2 at 5.9 eV, 0.70 at 7.2 eV and 3.0 at 9.5 eV.", "Spin–orbit coupling, which is left out, narrows the least direct gap by 0.22 eV, and may move the onsets by as much.", "A uranyl group also absorbs light from about 2.5 eV (Skrodzki et al., 2018, Sci. Rep. 8, 11629), by an excitation within the group, which a band gap leaves out.", "The remaining notes are on the crystal's structure and ground state.", "The ground state's band edges weren't searched for again with spin–orbit coupling, so its gap with that may be too wide."]}, "run_times": {"this_property": ["HSE06 single point with band energies (46 atoms, 3×3×3 k-mesh, bands at 6 k-points): 11 min on 32 vCPUs (AMD EPYC).", "r²SCAN single point with independent-particle optics (46 atoms, 24 k-points, 12-point k-mesh for the optics, 400 bands, k·p interpolation between the k-points): 3.4 min on 4 vCPUs (Intel Xeon).", "r²SCAN single point with independent-particle optics (46 atoms, 24 k-points, 1 k-point for the optics, 127 empty bands): 57 s on 16 vCPUs (AMD EPYC).", "Together these used 6.5 vCPU-hours."]}}